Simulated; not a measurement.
{"step": "Ru(EtCp)* + O* → Ru(cyclo[C(CH2CH3)CCHCHCH])* + OH*", "abbreviations": {"EtCp": "ethylcyclopentadienyl, C7H9"}, "face": "Ru(10-15)", "about": "Part of a network of reactions for the thermal atomic layer deposition of Ru on itself. The slab was cut from the crystal at rev-vdW-DF2's lattice (a = 2.711, c = 4.276 Å), and is 7.2 Å thick, with its lowest 50% of atoms held. It has narrow (0001) terraces, between steps of both close-packed sorts. In rev-vdW-DF2's tests of this slab with Cl, CO and an adatom, a finer k-mesh than the energies' moved an energy of adsorption by up to 0.01 eV (0.6%), a wider cell (where the site was the same) by 0.01 eV (0.6%), and more held layers by 0.13 eV (7.0%), where the percentages are of those energies' mean size.", "method": "Plane-wave PAW DFT in our DFT code. rev-vdW-DF2 made the structures and vibrations, from starts that learned potentials proposed, and r²SCAN+rVV10, optB88-vdW and RPBE are single points on those structures. optB88-vdW is close kin to rev-vdW-DF2, so their agreement shows little, and RPBE has no dispersion, so it binds large fragments too weakly. A star marks what is adsorbed. Each fragment is alone in its cell on a clean face, where a film that grows is crowded and rough. Energies are electronic, with no zero-point energy unless they say so. The slab is Ru80, with its lowest 40 atoms held, in a cell of 1.35 nm² by 25 Å, with a dipole correction. Its k-mesh is 2×2 shifted for structures and 3×3 for energies, which are extrapolated from a Gaussian smearing of 0.2 eV. Each energy had a search for lower electronic states. rev-vdW-DF2's also tested for a magnet, and the other methods have spin only where it found one. Wavenumbers are with the slab held still, so by the reduced mass the stretch of a bond to one of its atoms is too low, by up to about half where that atom is much the lighter. Reactants and products are each at their lowest found, and apart, from runs that aren't among those timed here. Atoms count as bonded within 1.22 times the sum of their covalent radii plus 0.1 Å, and hollows of different stacking aren't told apart.", "search": "The learned potential PET-MAD began 18 scans and 40 guesses with the bonds half made, and refined the lowest, which it also tried at 24 other places. Another learned potential climbed from 32 copies of the lowest tops. A second search began from a low pose of Ru(EtCp)* that DFT had relaxed. DFT tried 1 of the lowest paths, and a lower one may exist. Moves between sites and conformers are taken to be faster than the step. One calculator jumped between all these structures, which is the likely cause of any warning on its trajectory's energy.", "known_errors": ["Against 15 barriers of small molecules on Ru, Rh, Ir and NiAl, derived from measurements (three are those of functionals that match molecular beams, one of them RPBE), the mean absolute error was 0.41 eV (46% of the mean size) in rev-vdW-DF2, 0.50 (55%) in r²SCAN+rVV10, 0.35 (39%) in optB88-vdW and 0.16 (18%) in RPBE. On average rev-vdW-DF2 put the 7 from the gas 0.56 eV (77%) too low, the 5 splittings on the surface 0.29 eV (31%) too low and the 3 recombinations 0.28 eV (22%) too high. In rev-vdW-DF2, 29 differences between them of over 0.2 eV (0.87 on average) were 58% off, and 86% had the right sign. So rev-vdW-DF2 missed our pass mark (0.2 eV and 25%, with differences under 50% off and 85% right in sign). RPBE met it. Trends between faces are barely tested. No measured case had a halogen, a precursor or a large ligand, or was on Mo or a silicide.", "In all 26 whole reactions that were checked against tabulated enthalpies (of metal halides, carbonyls and RuO₄), all four methods put the way from the gaseous precursor to the film too far uphill, by a mean 1.6 to 1.9 eV a molecule (47% to 57% of the mean size). Their spread doesn't show this error, and how it's shared among the steps is unknown.", "A random 162 steps were searched again on PET-MAD alone, about three times as hard and from another seed. In rev-vdW-DF2 its top was over 0.1 eV lower (about 14% of a typical barrier) in 24, and that much higher in 11. Only 10 of the lower ones were converged saddles that lead to the products, and those were at most 0.5 eV lower.", "As a test of the program alone, VASP made r²SCAN+rVV10 single points on the same structures for 1099 steps of smaller fragments without spin. Its barriers differed from our DFT code's by a mean 0.004 eV (0.6% of their mean size), and by at most 0.03."], "outcome": "The top is a saddle that was converged on DFT's forces, with a negative curvature along its mode. DFT relaxations from its two sides gave the structures before and after it. Those could stop at 0.05 eV/Å, so either may be a shelf and no true minimum.", "top_above_the_reactants_eV": {"rev-vdW-DF2": 1.58, "r²SCAN+rVV10": 1.66, "optB88-vdW": 1.59, "RPBE": 1.59, "range": "0.08 eV, 5% of their mean size (0.08 eV without RPBE)"}, "reaction_energy_eV": {"rev-vdW-DF2": 0.53, "r²SCAN+rVV10": 0.54, "optB88-vdW": 0.56, "RPBE": 0.7, "range": "0.17 eV, 29% of their mean size (0.03 eV without RPBE)", "signs": "agree"}, "rates": {"about": "By transition-state theory, at kT/h over the highest in free energy of the top and the two sides, with no tunnelling, diffusion or count of equivalent paths. Where two fragments meet, a constant is per site, and is to be multiplied by both coverages. The adsorbate's atoms vibrate harmonically on a rigid slab, with imaginary modes and those under 50 cm⁻¹ raised to that, which understates the entropy of what is loosely bound.", "°C": [200, 300, 400], "forward": {"rev-vdW-DF2_zero_point_change_to_the_top_eV": -0.13, "rev-vdW-DF2_prefactor_over_the_top_at_300_°C_per_s": "1.3e+13", "log10_rate_constant_per_s": {"rev-vdW-DF2": [-2.4, 0.4, 2.3], "r²SCAN+rVV10": [-3.2, -0.3, 1.7], "optB88-vdW": [-2.4, 0.4, 2.3], "RPBE": [-2.4, 0.3, 2.3], "range": [0.8, 0.7, 0.6], "range_without_RPBE": [0.8, 0.7, 0.6]}}, "backward": {"rev-vdW-DF2_zero_point_change_to_the_top_eV": -0.08, "rev-vdW-DF2_prefactor_over_the_top_at_300_°C_per_s": "4.2e+12", "log10_rate_constant_per_s": {"rev-vdW-DF2": [2.4, 4.1, 5.4], "r²SCAN+rVV10": [1.6, 3.5, 4.8], "optB88-vdW": [2.6, 4.4, 5.6], "RPBE": [4.1, 5.6, 6.6], "range": [2.5, 2.1, 1.8], "range_without_RPBE": [1.0, 0.9, 0.8]}}}, "in_rev-vdW-DF2": {"apart": {"Ru(EtCp)*": "Ru to 5 Ru; C to 1 Ru (×4)", "O*": "O to 2 Ru", "Ru(cyclo[C(CH2CH3)CCHCHCH])*": "Ru to 5 Ru; C to 1 Ru (×5)", "OH*": "O to 2 Ru"}, "along_the_path": {"before": {"eV_against_the_top_on_the_structures_mesh": -1.29, "parting_C16–H17_Å": 1.09, "forming_H17–O18_Å": 2.38, "bonded": "Ru to 5 Ru; O to 2 Ru"}, "top": {"eV_against_the_top_on_the_structures_mesh": 0.0, "parting_C16–H17_Å": 1.44, "forming_H17–O18_Å": 1.19, "bonded": "Ru to 5 Ru; C to 1 Ru; O to 2 Ru"}, "after": {"eV_against_the_top_on_the_structures_mesh": -0.29, "parting_C16–H17_Å": 2.27, "forming_H17–O18_Å": 0.98, "bonded": "Ru to 5 Ru; C to 1 Ru; O to 2 Ru"}}, "at_the_top": {"bonds_to_the_slab_Å": {"Ru1–Ru(s)": [2.56, 2.56, 2.59, 2.59, 2.7], "C16–Ru(s)": [2.34], "O18–Ru(s)": [2.01, 2.02]}, "own_bonds_Å": {"C2–C6": 1.52, "Ru1–C9": 2.23, "C6–C9": 1.49, "Ru1–C10": 2.28, "C9–C10": 1.43, "Ru1–C12": 2.3, "C10–C12": 1.43, "Ru1–C14": 2.23, "C12–C14": 1.42, "Ru1–C16": 2.17, "C9–C16": 1.47, "C14–C16": 1.46, "H17–O18": 1.19}, "bader_charge_e": -0.74, "bader_charges_e": {"Ru1": 0.26, "C2": 0.02, "C6": 0.06, "C9": -0.09, "C10": -0.11, "C12": -0.09, "C14": -0.1, "C16": -0.36, "O18": -0.95}, "work_function_eV": {"clean": 4.87, "with_it": 4.44}, "d_band_centre_of_the_bonded_atoms_when_clean_eV": -1.42, "largest_move_of_a_slab_atom_Å": 0.14, "wavenumbers_cm-1": "1330i 70 73 93 110 128 144 156 188 237 257 298 305 324 345 401 466 513 555 618 622 729 790 803 824 869 881 966 994 1028 1043 1048 1071 1124 1178 1199 1204 1229 1299 1333 1342 1355 1367 1410 1419 1433 2676 2835 2903 2971 3014 3076 3129 3141", "structure_Å": "Ru1 0.00 0.00 0.64; C2 -0.67 3.43 2.62; H3 -0.21 3.30 3.62; H4 0.15 3.40 1.87; H5 -1.12 4.43 2.58; C6 -1.70 2.36 2.33; H7 -2.51 2.40 3.09; H8 -2.24 2.62 1.38; C9 -1.20 0.96 2.25; C10 0.01 0.49 2.87; H11 0.76 1.11 3.36; C12 0.08 -0.93 2.74; H13 0.88 -1.57 3.10; C14 -1.09 -1.36 2.04; H15 -1.33 -2.40 1.80; C16 -1.90 -0.20 1.67; H17 -3.34 -0.32 1.66; O18 -4.50 -0.45 1.49; Ru(s) -0.01 -1.40 -1.50; Ru(s) -0.32 1.41 -1.48; Ru(s) -2.38 -0.22 -0.62; Ru(s) 2.21 -1.09 -0.14; Ru(s) 1.91 1.57 -0.13; Ru(s) -4.38 -1.87 0.06; Ru(s) -4.70 0.93 0.05"}}, "doubts": ["Some of these results are doubtful; see the notes after them."], "notes_on_the_results": {"doubts": ["Ru(EtCp)* has a ring that lies on the slab, and holds its Ru by only one carbon, so it's well on the way to splitting.", "Ru(cyclo[C(CH2CH3)CCHCHCH])* has a ring that lies on the slab, and holds its Ru by only one carbon, so it's well on the way to splitting."]}, "run_times": ["a search for a fragment's poses with the learned potential PET-MAD (97 atoms): 764 s on 16 vCPUs (AMD EPYC).", "a search for a step's saddles with the learned potential PET-MAD, 2 runs (98 atoms): 1,007 to 1,073 s each on 16 vCPUs (AMD EPYC).", "rev-vdW-DF2 search for a saddle and its ends in our DFT code, with the learned potential PET-MAD choosing the steps, 2 runs (98 atoms): 664 to 748 s each on 16 vCPUs (AMD EPYC).", "rev-vdW-DF2 relaxation of a slab in our DFT code (80 atoms): 45 s on 16 vCPUs (AMD EPYC).", "rev-vdW-DF2 single point on a slab in our DFT code, with a search for lower electronic states, 3 runs (80 to 98 atoms): 31 to 482 s each on 16 vCPUs (AMD EPYC).", "r²SCAN+rVV10 single point on a slab in our DFT code, with a search for lower electronic states, 2 runs (80 to 98 atoms): 170 to 226 s each on 16 vCPUs (AMD EPYC).", "optB88-vdW single point on a slab in our DFT code, with a search for lower electronic states, 2 runs (80 to 98 atoms): 45 to 81 s each on 16 vCPUs (AMD EPYC).", "RPBE single point on a slab in our DFT code, with a search for lower electronic states, 2 runs (80 to 98 atoms): 39 to 65 s each on 16 vCPUs (AMD EPYC).", "searches for saddles and their ends with a learned potential, and not DFT (98 atoms): 34 s on one shared H100.", "rev-vdW-DF2 force constants of an adsorbate by finite differences in our DFT code, 3 runs (98 atoms): 845 to 2,921 s each on 16 vCPUs (AMD EPYC, Intel Xeon)."]}